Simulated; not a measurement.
{"step": "a step that breaks H291–H292 and forms O100–H292 and Si175–H291, which the search gave in place of Si–O + H₂ → Si–H + H–O", "site": "one of the stack's own Si–O bonds", "place": "1.0 Å into the amorphous SiO₂ from interface 1, the upper (110) face of Si under SiO₂", "stack": "HfO₂/SiO₂ on Si(110)", "model": "The clean cell has 290 atoms and is 10.9 × 11.5 Å in the plane. It repeats 15 Å of Si, 5 Å of amorphous SiO₂, 10 Å of amorphous HfO₂ and 5 Å of amorphous SiO₂, with no vacuum. The cell is a periodic stack of 15 Å of Si(110), at its own r²SCAN lattice in the plane, and 10 Å of amorphous HfO₂, of about 8.9 g/cm³, with 5 Å of amorphous SiO₂ between them on each side. The channel's two faces have 20 Si–O and 4 Si–H bonds. The film has just enough oxygen to close every shell. The learned potentials NEP89 and PET-MAD melted the film and cooled it over about 160 ps, with restraints that kept the faces' chosen bonds, the layers and a small dipole, and kept it from crystallising. It was chosen from several such quenches for a clean gap and a weak field in the channel, in r²SCAN. r²SCAN made and undid 24 defects in it, to let it settle, and relaxed its atoms and its period. A real interface has many local structures, and this is only one model.", "method": "Plane-wave PAW DFT in our DFT code, with waves that fade out about a cutoff of 510 eV and end at 561, the one k-point (¼, ¼, ¼) and 0.01 eV of Gaussian smearing. A model of springs sketched routes for this step, with its possible partners and the sides from which they meet. PET-MAD and another learned potential followed those, and proposed 6 routes. The meta-GGA r²SCAN took a single point at each one's top, and relaxed the ends of each, with all atoms free in a fixed lattice. It ran a climbing-image nudged elastic band of five inner images on 2 of them, and the one with about the lowest top is given, with a preference for the named bonds and for low ends. The screened hybrid HSE06 then relaxed that route's ends and band again. The values in the double range-separated hybrid HISS are single points on HSE06's structures. The values in r²SCAN+rVV10 and the GGA RPBE are single points on r²SCAN's structures. The periodic images of each stage's fitted dipole are removed by this study's own model of layered dielectrics. Every functional's start, top and end were solved with a search for lower electronic states. This is one step at one site of one model, and another mechanism can be lower. The energies have no vibrations, tunnelling or temperature.", "known_errors": "Against 10 measured activation energies of H₂'s reaction with dangling bonds and of the H's loss, with zero-point terms, HSE06 was 0.35 eV off on average (16% of their size). That missed our marks, but beat predicting no change between like cases. The others' mean misses were: HISS 0.36 eV (17%), r²SCAN 0.39 eV (18%). At the Si and Ge of a channel, its barriers counted from H₂ in the gas were on average 0.33 eV too low (21%), and its energies to free an H atom 0.48 eV too high (18%). Some of the measured barriers count from H₂ dissolved in the oxide, which could move that first error by 0.1 eV (6%) either way. Those are all in Si, SiGe, SiC or SiO₂, and no other material's, passivant's or step's energy was checked. In 162 cases drawn at random, a wider search from another seed found a top over 0.1 eV lower in r²SCAN for 11, by up to 1.05 eV (65% of its barrier). In 124 cases, VASP's r²SCAN barrier on the same structures differed by 0.01 eV on average (0.9%).", "notes": ["The path was begun for the named step, so a more direct one between these ends can be much lower.", "In HSE06 and r²SCAN the step between the relaxed ends differs from its name, as O100–Si175 is bonded at both ends.", "In HSE06 and r²SCAN an atom over 5 Å away moves by over 0.4 Å between the ends, so the energies may include a change in the stack itself.", "In r²SCAN another route's start, with the reactants placed otherwise, lies 0.52 eV under this one's, so the barrier from there is that much higher."], "conventions": "The reaction energy is the end's less the start's. Each is this route's own local minimum, with the reactants or the products side by side, and their lowest form can lie well under it. Atoms keep their numbers in the clean stack, but for added ones and the site's own H, which follow those, and z runs across the layers. Each near atom is given in one periodic image, so a bond may cross the cell's edge. An IAO charge is an atom's charge in our DFT code's intrinsic atomic orbitals.", "bonds_in_HSE06": {"broken": ["H291–H292"], "formed": ["O100–H292", "Si175–H291"]}, "barrier_eV": {"HSE06": 1.33, "HISS": 1.56, "r²SCAN": 1.35, "r²SCAN+rVV10": 1.33, "RPBE": 1.05}, "reverse_barrier_eV": {"HSE06": 0.45, "HISS": 0.58, "r²SCAN": 0.39, "r²SCAN+rVV10": 0.38, "RPBE": 0.33}, "reaction_energy_eV": {"HSE06": 0.88, "HISS": 0.98, "r²SCAN": 0.96, "r²SCAN+rVV10": 0.96, "RPBE": 0.72}, "eV over the neutral site alone and H₂ in the gas": {"start": {"HSE06": 0.91, "HISS": 0.87, "r²SCAN": 0.87, "r²SCAN+rVV10": 0.77, "RPBE": 1.26}, "top": {"HSE06": 2.24, "HISS": 2.43, "r²SCAN": 2.23, "r²SCAN+rVV10": 2.11, "RPBE": 2.31}, "end": {"HSE06": 1.79, "HISS": 1.85, "r²SCAN": 1.83, "r²SCAN+rVV10": 1.73, "RPBE": 1.98}}, "agreement_of_the_functionals": {"spread_of_the_barrier": "0.51 eV, or 38% of HSE06's barrier", "all_give_the_reaction_energy_one_sign": true}, "paths": {"HSE06": {"distance_along_it_angstrom": [0.0, 1.57, 3.24, 4.5, 6.27, 7.71, 9.07], "uncorrected_energy_eV": [0.0, 0.82, 0.88, 0.77, 1.33, 0.96, 0.89], "lengths_angstrom": {"O100–Si175": [1.6, 1.63, 1.69, 1.68, 1.75, 1.89, 1.9], "O100–H292": [2.12, 1.48, 0.97, 0.98, 0.97, 0.96, 0.96], "Si175–H291": [3.07, 2.67, 2.67, 2.66, 1.75, 1.48, 1.47], "H291–H292": [0.74, 0.81, 2.44, 3.32, 3.02, 2.83, 2.3]}}, "r²SCAN": {"distance_along_it_angstrom": [0.0, 1.35, 2.92, 4.44, 6.29, 7.8, 9.07], "uncorrected_energy_eV": [0.0, 0.58, 0.9, 0.78, 1.35, 1.03, 0.97], "lengths_angstrom": {"O100–Si175": [1.61, 1.62, 1.69, 1.68, 1.77, 1.9, 1.9], "O100–H292": [2.12, 1.61, 0.98, 0.99, 0.97, 0.97, 0.97], "Si175–H291": [3.07, 2.73, 2.69, 2.66, 1.71, 1.48, 1.47], "H291–H292": [0.74, 0.77, 2.16, 3.34, 3.02, 2.77, 2.28]}}}, "hydrogen's_vibrations_in_r²SCAN": {"moving_atoms_with_all_others_held": ["H291", "H292"], "harmonic_modes_per_cm": {"start": [379, 432, 503, 587, 788, 4404], "top": [505, 786, 1071, 1187, 1385, 3494], "end": [355, 739, 1064, 1186, 2224, 3579], "H₂ in the gas": [4437]}, "note": "The top's unstable mode needs atoms that are held here, so it isn't among these, and the top's zero-point term keeps a mode too many.", "zero_point_energy_to_add_eV": {"barrier": {"H": 0.083, "D": 0.059}, "top_over_H₂_in_the_gas": {"H": 0.25, "D": 0.18}, "reverse_barrier": {"H": -0.045, "D": -0.032}, "reaction_energy": {"H": 0.127, "D": 0.09}}}, "rates": {"about": "Estimates as (kT/h) exp(−barrier/kT), with any zero-point term above, and with no entropy or tunnelling. They are for atoms that already lie as at that end, so the supply of a reactant isn't in them. A barrier under 0.15 eV has none, nor has a path with no top between its ends, or an end that is held or that lies over a dip. The isotope ratio is from the harmonic partition functions of the modes above. An error of 0.1 eV is a factor of 18 at 125 °C, and of 6 at 400 °C.", "forward at 125 °C": {"log10_per_second": {"HSE06": -5.0, "HISS": -7.9, "r²SCAN": -5.2, "r²SCAN+rVV10": -5.0, "RPBE": -1.4}, "spread_in_decades": 6.5, "rate_over_that_with_D_for_every_moving_H": 0.7}, "forward at 400 °C": {"log10_per_second": {"HSE06": 2.6, "HISS": 0.8, "r²SCAN": 2.4, "r²SCAN+rVV10": 2.6, "RPBE": 4.7}, "spread_in_decades": 3.9, "rate_over_that_with_D_for_every_moving_H": 1.0}, "reverse at 125 °C": {"log10_per_second": {"HSE06": 7.8, "HISS": 6.1, "r²SCAN": 8.6, "r²SCAN+rVV10": 8.7, "RPBE": 9.3}, "spread_in_decades": 3.2, "rate_over_that_with_D_for_every_moving_H": 1.5}, "reverse at 400 °C": {"log10_per_second": {"HSE06": 10.1, "HISS": 9.1, "r²SCAN": 10.6, "r²SCAN+rVV10": 10.6, "RPBE": 11.0}, "spread_in_decades": 1.9, "rate_over_that_with_D_for_every_moving_H": 1.2}}, "electrons_in_HSE06": {"gap of Si, eV": 1.13, "start": {"iao_charges": {"H291": 0.01, "H292": 0.01, "O100": -0.9, "Si175": 1.8}}, "top": {"iao_charges": {"H291": -0.26, "H292": 0.42, "O100": -0.72, "Si175": 1.68}}, "end": {"iao_charges": {"H291": -0.21, "H292": 0.41, "O100": -0.74, "Si175": 1.53}}}, "ends_in_HSE06": {"start": [{"atom": "H291", "bonds_angstrom": {"H292": 0.742}}, {"atom": "H292", "bonds_angstrom": {"H291": 0.742}}, {"atom": "O100", "bonds_angstrom": {"Si175": 1.604, "Si88": 1.678}, "bond_angles_degrees": [125.7]}, {"atom": "Si175", "bonds_angstrom": {"O189": 1.577, "O100": 1.604, "O167": 1.605, "O209": 1.617}, "bond_angles_degrees": [106.1, 107.8, 108.1, 108.9, 110.4, 115.6]}], "end": [{"atom": "H291", "bonds_angstrom": {"Si175": 1.47}}, {"atom": "H292", "bonds_angstrom": {"O100": 0.964}}, {"atom": "O100", "bonds_angstrom": {"H292": 0.964, "Si88": 1.716, "Si175": 1.903}, "bond_angles_degrees": [107.3, 114.7, 136.9]}, {"atom": "Si175", "bonds_angstrom": {"H291": 1.47, "O189": 1.619, "O209": 1.668, "O167": 1.673, "O100": 1.903}}]}, "near_atoms_in_HSE06_angstrom": {"start": {"H292": [0.79, -3.4, -0.69], "O100": [0.32, -1.38, -0.27], "O189": [-0.38, -0.66, 2.1], "Si175": [0.36, -1.79, 1.28], "Si88": [-0.99, -1.57, -1.3], "O97": [-0.61, 2.49, 0.66], "O99": [2.49, 1.04, 0.13], "Si85": [-1.28, 2.24, -0.85], "Si93": [-2.52, 0.15, -0.89], "H291": [1.04, -4.1, -0.63], "O209": [-0.45, -3.19, 1.4], "Si87": [3.03, 0.61, -1.4], "Si228": [-0.38, 0.19, 3.44], "O167": [1.82, -1.98, 1.91], "Si76": [1.55, 0.42, -3.14], "Si73": [0.32, -1.58, -3.22], "Si95": [-2.24, -3.62, -1.16], "Si89": [3.38, -3.34, -1.28], "Si94": [4.39, -1.27, -1.43], "Si78": [1.77, -3.45, -3.06], "Si212": [2.63, -3.39, 1.85], "Si125": [0.06, -4.71, 1.58], "H106": [5.16, -1.0, -0.21], "O101": [3.2, -3.49, 0.37], "O272": [1.61, -4.65, 2.02], "O102": [-0.19, -5.64, 0.29], "Si90": [-0.96, -5.55, -1.2], "Si74": [0.44, -5.42, -3.08]}, "top, those over 0.1 Å from the start": {"H292": [0.0, 0.0, 0.0], "O100": [0.18, -0.9, -0.31], "O189": [-0.03, -0.77, 2.02], "Si175": [0.77, -1.83, 1.06], "Si88": [-1.15, -1.49, -1.41], "O97": [-0.64, 2.38, 0.59], "Si85": [-1.36, 2.29, -0.92], "Si93": [-2.66, 0.23, -0.96], "H291": [1.72, -2.47, -0.26], "O209": [-0.18, -3.14, 1.05], "Si228": [-0.23, 0.05, 3.36], "O167": [2.08, -2.0, 2.0], "Si89": [3.1, -3.26, -1.0], "Si94": [4.26, -1.28, -1.34], "Si78": [1.7, -3.42, -2.98], "Si212": [2.79, -3.46, 2.02], "Si125": [0.19, -4.66, 1.49], "H106": [5.01, -0.93, -0.13], "O101": [3.46, -3.72, 0.6], "O272": [1.66, -4.63, 2.18], "O102": [0.05, -5.58, 0.18]}, "end, those over 0.1 Å from the start": {"H292": [0.23, -0.08, -0.34], "O100": [0.01, -1.02, -0.3], "O189": [-0.12, -0.79, 2.09], "Si175": [0.88, -1.74, 1.23], "Si88": [-1.23, -1.51, -1.39], "O97": [-0.66, 2.41, 0.57], "O99": [2.35, 1.15, 0.07], "Si85": [-1.4, 2.26, -0.92], "Si93": [-2.71, 0.22, -0.97], "H291": [2.05, -1.18, 0.54], "O209": [0.16, -3.17, 0.75], "Si87": [2.94, 0.66, -1.43], "Si228": [-0.24, 0.1, 3.39], "O167": [1.75, -2.36, 2.52], "Si76": [1.45, 0.45, -3.16], "Si73": [0.2, -1.55, -3.22], "Si89": [3.21, -3.31, -1.12], "Si94": [4.25, -1.26, -1.35], "Si78": [1.62, -3.42, -2.93], "Si212": [2.64, -3.61, 2.06], "Si125": [0.21, -4.67, 1.39], "H106": [5.0, -0.97, -0.13], "O101": [3.09, -3.47, 0.53], "O272": [1.67, -4.94, 2.05], "O102": [-0.12, -5.68, 0.18], "Si74": [0.34, -5.4, -3.11]}}, "other_routes_in_r²SCAN": ["Its top lies 0.20 eV over the given one's, and in it O100–Si175 doesn't change as named."], "run_times": ["r²SCAN relaxation in our DFT code (290 atoms): 198 s on 16 vCPUs (AMD EPYC).", "r²SCAN single point with a search for lower states in our DFT code, 4 runs (290 to 292 atoms): 184 to 514 s each on 32 vCPUs (AMD EPYC, Intel Xeon).", "sketches of the reaction's routes from a model of springs: 6 s on 2 vCPUs (AMD EPYC).", "searches for saddles and their ends with a learned potential, and not DFT (292 atoms): 104 s on one shared H100.", "r²SCAN single point in our DFT code, 6 runs (292 atoms): 77 to 133 s each on 16 vCPUs (AMD EPYC, AMD EPYC 9755, Intel Xeon, Intel Xeon 6975P-C).", "r²SCAN relaxation of a reaction's end in our DFT code, 12 runs (292 atoms): 225 to 1,920 s each on 16 vCPUs (AMD EPYC, AMD EPYC 9755, Intel Xeon, Intel Xeon 6975P-C).", "search of the reaction's routes with the learned potential PET-MAD (292 atoms): 816 s on 16 vCPUs (AMD EPYC).", "r²SCAN elastic band in our DFT code, 2 runs (292 atoms): 1,326 to 1,347 s each on 32 vCPUs (AMD EPYC).", "HSE06 relaxation in our DFT code (290 atoms): 464 s on 32 vCPUs (AMD EPYC).", "HSE06 single point with a search for lower states in our DFT code (290 atoms): 86 s on one H200.", "HSE06 relaxation of a reaction's end in our DFT code, 2 runs (292 atoms): 410 to 622 s each on 32 vCPUs (AMD EPYC, Intel Xeon).", "HSE06 elastic band in our DFT code (292 atoms): 253 s on one H100.", "HSE06 single point with a search for lower states in our DFT code, 3 runs (292 atoms): 70 to 71 s each on one H100.", "HISS single point with a search for lower states in our DFT code, 3 runs (292 atoms): 91 to 92 s each on one H100.", "HISS single point with a search for lower states in our DFT code (290 atoms): 100 s on one H200.", "RPBE single point with a search for lower states in our DFT code, 4 runs (290 to 292 atoms): 107 to 234 s each on 32 vCPUs (AMD EPYC, Intel Xeon).", "r²SCAN+rVV10 single point with a search for lower states in our DFT code, 4 runs (290 to 292 atoms): 115 to 152 s each on 32 vCPUs (AMD EPYC).", "r²SCAN displacements of hydrogen in our DFT code, 3 runs (292 atoms): 714 to 1,041 s each on 16 vCPUs (AMD EPYC, AMD EPYC 9755, Intel Xeon)."]}